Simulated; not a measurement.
{"formula": "TaV4Mo", "space_group": "F-43m", "property": "relaxed structure and formation energy", "method": {"name": "r²SCAN", "program": "dft", "known_error": "On alloys and other crystals with few anions or none in our tests, it missed measured formation enthalpies by 0.05 eV per atom and volumes by 1.5% on average. Its competing phases and elements may have used any of our builds. Put on one zero, their energies agreed within 0.13 meV per atom in nine of ten, but about one magnetic run in fifty ended in another state."}, "notes": ["A learned potential took the relaxation's first steps, and DFT finished it. No distortion of lower symmetry was looked for, except any that an order of spins or orbitals brings, so the crystal may be unstable against one.", "The values with spin–orbit coupling rest on a further run, with no atom moved. All the others leave it out.", "The hull is built from a list of measured and predicted phases of these elements, in the same method. Most of those were relaxed by a learned potential and then loosely by DFT, which in a few left the potential's cell as it was.", "In our tests the cohesive energies of 22 transition metals missed by 0.4 eV per atom on average, and a compound carries its elements' errors in proportion.", "The states at the Fermi level are averaged over about 0.1 eV.", "The formation energy is relative to bcc Ta, bcc V and bcc Mo.", "Our list of phases has no other structure of this formula, so none was compared."], "values": {"formation_energy_eV_per_atom": -0.102, "energy_above_hull_meV_per_atom": 20, "cohesive_energy_eV_per_atom": 5.48, "band_gap_eV": 0.0, "states_at_fermi_level_per_eV_per_atom": 0.26, "unenhanced_sommerfeld_coefficient_mJ_per_K2_per_mol_of_atoms": 0.6, "density_g_per_cm3": 9.16, "volume_Å3_per_atom": 14.53, "magnetic_order": "none", "formation_energy_with_spin_orbit_eV_per_atom": -0.103, "band_gap_with_spin_orbit_eV": 0.0, "states_at_fermi_level_with_spin_orbit_per_eV_per_atom": 0.26, "dimensions_of_bonding": 3, "is_polar": false, "nearest_neighbours_Å": {"V–V": 2.49, "Ta–V": 2.92, "V–Mo": 2.92}, "neighbours": {"Ta": "12 V at 2.92 Å and 4 Mo at 3.05 Å", "V": "6 V at 2.49 Å, 3 Ta at 2.92 Å and 3 Mo at 2.92 Å [icosahedron]", "Mo": "12 V at 2.92 Å and 4 Ta at 3.05 Å"}, "lowest_mixture_of_other_formulas": [{"formula": "Ta2V3Mo", "space_group": "R-3m", "share_of_atoms": 0.5, "formation_energy_eV_per_atom": -0.18, "structure_is_from": "Alexandria"}, {"formula": "V14Mo", "space_group": "P-1", "share_of_atoms": 0.35, "formation_energy_eV_per_atom": -0.04, "structure_is_from": "our own calculations"}, {"formula": "V3Mo2", "space_group": "R-3m", "share_of_atoms": 0.15, "formation_energy_eV_per_atom": -0.121, "structure_is_by_analogy": true}], "energy_above_that_mixture_meV_per_atom": 20}, "structure": {"cell": {"a": 7.038}, "sites": [["Ta", "4a", 0, 0, 0], ["V", "16e", 0.6251, 0.6251, 0.6251], ["Mo", "4c", 0.25, 0.25, 0.25]], "relaxed_in": "r²SCAN", "before_relaxation": {"source": "a calculated one from the Alexandria database", "space_group": "F-43m", "cell": {"a": 7.073}, "sites": [["Ta", "4a", 0, 0, 0], ["V", "16e", 0.625, 0.625, 0.625], ["Mo", "4c", 0.25, 0.25, 0.25]]}}, "notes_on_the_results": {"notes": ["The relaxed crystal is itself among the listed phases, one from Alexandria.", "No lower state came from starting with parallel or opposed spins."]}, "run_times": {"relaxation_and_ground_state": ["The learned potential PET-OMat, first guess at the structure, which DFT may not use (6 atoms): 14 s on 4 vCPUs (AMD EPYC).", "r²SCAN single point, 12 runs: from 4 s (6 atoms, 7×7×7 k-mesh, light settings) to 47 s (12 atoms, 216 k-points, spin-polarised, light settings) on 4 vCPUs, summing to 3.0 min.", "r²SCAN relaxation (6 atoms, 432 k-points, 3 steps): 7 s on 4 vCPUs (AMD EPYC).", "r²SCAN single point with band energies (6 atoms, 8×8×8 k-mesh, bands at 96 k-points): 10 s on 4 vCPUs (AMD EPYC).", "r²SCAN single point with density of states (6 atoms, 6×6×6 k-mesh, 12×12×12 k-mesh for the density of states): 12 s on 4 vCPUs (AMD EPYC).", "r²SCAN+SOC single point with density of states (6 atoms, 6×6×6 k-mesh, 12×12×12 k-mesh for the density of states): 10 s on 16 vCPUs (AMD EPYC).", "Together these used 18 vCPU-minutes."]}}